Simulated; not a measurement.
{"formula": "HfSbTe", "space_group": "Immm", "property": "band gap", "method": {"name": "HSE06, without phonons or spin–orbit coupling, but for the values that name the coupling", "program": "dft", "known_error": "In our tests HSE06 closed several narrow gaps, of up to 0.3 eV, and an optical one of 0.75 eV. A zero can also be false where the real crystal has a lower symmetry."}, "notes": ["The calculation keeps the crystal's symmetry, so it could miss a gap that needs orbitals or charges to order, or atoms to pair."], "values": {"band_gap_eV": 0.0, "band_gap_with_spin_orbit_eV": 0.0}, "structure": {"cell": {"a": 3.886, "b": 5.757, "c": 13.444}, "sites": [["Hf", "4i", 0, 0, 0.3719], ["Sb", "4g", 0, 0.2429, 0], ["Te", "4j", 0.5, 0, 0.2093]], "relaxed_in": "r²SCAN+rVV10", "starting_structure": "a calculated one from the Alexandria database"}, "ground_state": {"method": "r²SCAN+rVV10", "program": "dft", "energy_above_hull_meV_per_atom": 0, "band_gap_eV": 0.0, "band_gap_with_spin_orbit_eV": 0.0, "magnetic_order": "none"}, "notes_on_the_results": {"notes": ["The valence and conduction bands overlap, by at least 0.39 eV.", "When HSE06 is made self-consistent with spin–orbit coupling, any gap is still under 0.05 eV.", "The remaining notes are on the crystal's structure and ground state.", "Spin–orbit coupling takes the ground state's density of states at the Fermi level from 0.15 to 0.11 per eV per atom."]}, "run_times": {"this_property": ["HSE06 single point with band energies (6 atoms, 135 k-points, bands at 12 k-points): 10 min on 16 vCPUs (AMD EPYC 7R43).", "HSE06+SOC single point with band energies (6 atoms, 135 k-points, bands at 5 k-points): 3.0 min on 32 vCPUs (AMD EPYC).", "Together these used 4.2 vCPU-hours."]}}